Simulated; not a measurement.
{"material": "P4₂/mnm IrO₂(110) on P2₁3 PtAl(100)", "family": "joints between two conductors", "design": {"substrate": "PtAl", "film": "IrO2", "fit": 1}, "method": "One abrupt interface between two stoichiometric slabs in vacuum, at 0 K, with the film strained to the substrate. Indices are on the axes of each space group's standard setting. Each crystal was relaxed beforehand in r²SCAN+rVV10 in VASP. The learned potential PET-MAD ranked its faces and endings, and with D3 chose the arrangement, and but for magnetic metals and some other magnets set the film's thinning and inner displacements and each slab's far face, which DFT holds as they are. r²SCAN+rVV10 in our DFT code (PAW, 480 eV, dipole correction) relaxed up to 6 Å on each side of the interface, and the same atoms of each slab alone, for up to three pairs of endings. The values are those of the pair with the highest work of separation less the cost of its two cuts, which is the potential's less what the bare slabs gain in DFT.", "check_against_measurements": {"summary": "The works were compared with published values for 30 pairs. The 6 pairs of solid elements, whose values rest on estimated surface energies, were 0.27 J/m² off (root mean square), but the 24 of a metal on a carbide, nitride or boride, mostly measured as liquid drops and then raised by 28% (the median by which the solid metals' calculated surface energies exceed their liquids' measured surface tensions), were 1.3 J/m² too high on average, and their differences hardly beat predicting none (1.15 against 1.26 J/m²). The work functions of 41 faces, nearly all of elements, were 0.31 eV off, and 0.11 eV too low on average. Works between other compounds, and the distance, are unchecked. About a fifth of the library was added after this comparison: most of its magnets, ordered alloys and semimetals, every crystal of over 24 atoms, and those with Pr, Nd or a noble gas.", "properties": {"work of separation": {"bar": "missed, with an error in a change of 1.18 J/m², against a bar of 0.45 and 1.44 for predicting no change", "least_change_taken_as_resolved": "1.45 J/m²"}, "contact potential": {"bar": "missed, with an error in a change of 0.41 eV, against a bar of 0.30 and 0.82 for predicting no change", "least_change_taken_as_resolved": "0.45 eV"}}}, "warnings": ["Nothing tests how far the two crystals would react in time, or whether this interface could be grown. Other faces, endings or oxygen contents can give very different values."], "substrate": {"formula": "PtAl", "space_group": "P2_13", "lattice_lengths_A": [4.869, 4.869, 4.869], "face": "(100)", "cells_in_the_ending": 1, "outer_planes_before_relaxing": "PtAl, PtAl at 0.9 Å, PtAl at 2.4 Å", "on_the_relaxed_bare_face": "each element's outermost atom lies at a depth of 0.0 Å for Al and 0.0 Å for Pt", "bare_work_function_eV": 4.55}, "film": {"formula": "IrO2", "space_group": "P4_2/mnm", "lattice_lengths_A": [4.47, 4.47, 3.159], "face": "(110)", "cells_in_the_ending": 1, "outer_planes_before_relaxing": "O, Ir₂O₂ at 1.2 Å, O at 2.4 Å", "on_the_relaxed_bare_face": "each element's outermost atom lies at a depth of 0.0 Å for O and 1.2 Å for Ir", "note": "The lattice lengths are the unstrained crystal's, and the bare levels the strained film's.", "bare_work_function_eV": 6.02}, "fit": "5 cells of IrO₂(110) on 4 of PtAl(100), with [1-11] along [011], in 94.8 Å² and 200 atoms; the film is strained by −2.5% and −2.6% in the plane and +1.2% along its normal", "values": {"work_of_separation_J_per_m2": 2.24, "shortest_distance_across_A": 1.82, "contact_potential_eV": 1.47}, "standard_errors": {}, "definitions": {"work_of_separation_J_per_m2": "The energy to part the interface into two relaxed slabs, with the film still strained.", "shortest_distance_across_A": "The shortest distance between an atom of the substrate and one of the film.", "contact_potential_eV": "The film's work function less the substrate's, on the bare faces that join."}, "search": ["the learned potential PET-MAD, with D3's dispersion, relaxed 32 placings, and has a work of separation of 2.41 J/m² for this one", "PtAl ends, before relaxing and in one cell of its face, in PtAl, PtAl at 0.9 Å, PtAl at 2.4 Å", "IrO₂ ends, before relaxing and in one cell of its face, in O, Ir₂O₂ at 1.2 Å, O at 2.4 Å"], "other_endings": [], "bonding": "shortest distance across 1.82 Å (O–Al, the film's atom first); contacts within 1.17 times their covalent radii and 0.7 Å of both atoms' shortest: O–Al 6.3 per nm² at 1.82–1.98 Å, O–Pt 2.1 per nm² at 2.10–2.28 Å, Ir–Al 1.1 per nm² at 2.62 Å, Ir–Pt 5.3 per nm² at 2.76–3.02 Å", "structure": {"cell_A": [[4.869, 4.869, 0.0], [-9.738, 9.738, 0.0], [0.0, 0.0, 38.4]], "symbols": "Pt Al Al Pt Pt Al Al Pt Pt Al Al Pt Pt Al Al Pt Pt Al Al Pt Pt Al Al Pt Pt Al Al Pt Pt Al Al Pt Pt Al Al Pt Pt Al Al Pt Pt Al Al Pt Pt Al Al Pt Pt Al Al Pt Pt Al Al Pt Pt Al Al Pt Pt Al Al Pt Pt Al Al Pt Pt Al Al Pt Pt Al Al Pt Pt Al Al Pt O Ir Ir O O O O Ir Ir O O O O Ir Ir O O O O Ir Ir O O O O Ir Ir O O O O Ir Ir O O O O Ir Ir O O O O Ir Ir O O O O Ir Ir O O O O Ir Ir O O O O Ir Ir O O O O Ir Ir O O O O Ir Ir O O O O Ir Ir O O O O Ir Ir O O O O Ir Ir O O O O Ir Ir O O O O Ir Ir O O O O Ir Ir O O O O Ir Ir O O O", "substrate_atoms": 80, "positions_from_the_learned_potential_A": [[-2.89, 7.72, 7.26], [-0.49, 6.84, 7.22], [-2.85, 5.32, 7.95], [-0.42, 9.28, 8.04], [-4.4, 6.82, 9.64], [-1.95, 7.77, 9.58], [-4.41, 9.26, 10.48], [-1.98, 5.33, 10.49], [-2.9, 7.77, 12.0], [-0.46, 6.85, 12.0], [-2.92, 5.35, 12.89], [-0.5, 9.27, 12.91], [-4.38, 6.87, 14.44], [-2.0, 7.81, 14.53], [-4.33, 9.24, 15.41], [-2.04, 5.32, 15.27], [-3.07, 7.43, 17.27], [-0.47, 6.6, 16.75], [-3.19, 5.08, 17.98], [-0.67, 8.91, 17.31], [-2.89, 12.59, 7.26], [-5.36, 6.84, 7.22], [-2.85, 10.19, 7.95], [-5.28, 9.28, 8.04], [-4.4, 11.69, 9.64], [-6.82, 7.77, 9.58], [-4.41, 14.13, 10.48], [-1.98, 10.2, 10.49], [-2.9, 12.64, 12.0], [-5.33, 6.85, 12.0], [-2.9, 10.2, 12.92], [-5.33, 9.26, 12.94], [-4.41, 11.68, 14.4], [-6.81, 7.77, 14.44], [-9.27, 9.29, 15.37], [-1.99, 10.24, 15.4], [-7.77, 7.79, 16.73], [-5.43, 6.78, 17.21], [-2.87, 10.29, 17.92], [-5.18, 9.45, 17.66], [1.98, 2.85, 7.26], [-5.36, 11.71, 7.22], [-7.72, 10.19, 7.95], [-5.28, 14.15, 8.04], [0.47, 1.95, 9.64], [-6.82, 12.64, 9.58], [0.46, 4.39, 10.48], [-6.85, 10.2, 10.49], [1.97, 2.9, 12.0], [-5.33, 11.71, 12.0], [-7.74, 10.19, 12.94], [-5.32, 14.14, 12.92], [0.47, 1.94, 14.41], [-6.82, 12.62, 14.42], [0.45, 4.36, 15.34], [-6.82, 10.22, 15.43], [1.98, 2.99, 16.75], [-5.28, 11.8, 16.93], [-7.84, 10.26, 17.89], [4.42, 4.42, 17.77], [1.98, 7.72, 7.26], [-0.49, 1.97, 7.22], [2.02, 5.32, 7.95], [-0.42, 4.41, 8.04], [0.47, 6.82, 9.64], [-1.95, 2.9, 9.58], [0.46, 9.26, 10.48], [2.89, 5.33, 10.49], [-2.9, 2.9, 12.0], [-0.46, 1.98, 12.0], [1.98, 5.32, 12.9], [-0.47, 4.4, 12.9], [0.44, 6.79, 14.37], [-1.97, 2.87, 14.38], [-4.39, 4.41, 15.23], [2.93, 5.34, 15.3], [1.95, 7.69, 16.72], [-0.45, 1.99, 16.91], [2.15, 5.42, 17.83], [-0.82, 4.34, 17.69], [-1.17, 1.23, 31.18], [1.83, 2.23, 29.91], [-1.58, 2.71, 30.01], [0.23, 3.32, 30.14], [2.47, 4.06, 29.92], [-1.06, 1.26, 28.73], [1.66, 2.16, 27.99], [-1.17, 1.22, 26.77], [1.26, 3.65, 26.77], [3.06, 4.25, 26.83], [-0.54, 3.05, 26.72], [1.75, 2.19, 25.52], [-1.17, 1.22, 24.8], [1.75, 2.2, 23.6], [-1.67, 2.68, 23.54], [0.13, 3.28, 23.56], [2.39, 4.03, 23.58], [-1.21, 1.23, 22.31], [1.78, 2.22, 21.67], [-1.14, 1.15, 20.18], [1.28, 3.6, 20.38], [3.06, 4.21, 20.39], [-0.49, 2.97, 20.25], [1.74, 2.02, 19.04], [-2.14, 4.15, 31.18], [0.86, 5.15, 29.91], [-2.55, 5.64, 30.01], [-0.74, 6.24, 30.14], [1.49, 6.98, 29.92], [-2.04, 4.18, 28.73], [0.68, 5.08, 27.99], [-2.14, 4.14, 26.77], [0.29, 6.57, 26.77], [2.08, 7.17, 26.83], [-1.51, 5.98, 26.72], [0.78, 5.12, 25.52], [-2.15, 4.14, 24.8], [0.78, 5.11, 23.56], [-2.63, 5.6, 23.53], [-0.84, 6.2, 23.52], [1.41, 6.95, 23.56], [-2.19, 4.13, 22.29], [0.8, 5.1, 21.58], [-2.05, 4.12, 20.14], [0.33, 6.59, 20.35], [2.14, 7.16, 20.12], [-1.46, 5.99, 20.28], [0.83, 5.08, 19.03], [-3.12, 7.07, 31.18], [-0.11, 8.07, 29.91], [-3.53, 8.56, 30.01], [-1.72, 9.16, 30.14], [-4.35, 5.03, 29.92], [-3.01, 7.1, 28.73], [-0.29, 8.01, 27.99], [-3.12, 7.06, 26.77], [-0.69, 9.49, 26.77], [-3.76, 5.23, 26.83], [-2.48, 8.9, 26.72], [-0.19, 8.04, 25.52], [-3.12, 7.06, 24.8], [-0.19, 8.04, 23.55], [-3.6, 8.52, 23.53], [-1.81, 9.12, 23.52], [-4.43, 5.01, 23.57], [-3.14, 7.04, 22.28], [-0.11, 8.09, 21.58], [-3.07, 7.1, 20.15], [-0.67, 9.53, 20.35], [-3.73, 5.23, 19.82], [-2.47, 8.92, 20.42], [-0.22, 8.05, 19.14], [-4.09, 9.99, 31.18], [-5.96, 6.12, 29.91], [-4.5, 11.48, 30.01], [-2.69, 12.08, 30.14], [-5.32, 7.96, 29.92], [-3.98, 10.03, 28.73], [-1.27, 10.93, 27.99], [-4.09, 9.99, 26.77], [-6.53, 7.55, 26.77], [-4.74, 8.15, 26.83], [-3.46, 11.82, 26.72], [-6.04, 6.09, 25.52], [-4.09, 9.98, 24.8], [-6.04, 6.1, 23.56], [-4.58, 11.44, 23.56], [-2.79, 12.04, 23.56], [-5.39, 7.92, 23.59], [-4.1, 9.99, 22.3], [-5.99, 6.13, 21.59], [-4.09, 9.99, 20.18], [-6.53, 7.58, 20.37], [-4.71, 8.14, 20.23], [-3.45, 11.86, 20.25], [-1.34, 11.01, 18.91], [-5.07, 12.91, 31.18], [-6.93, 9.04, 29.91], [4.26, 4.66, 30.01], [-8.53, 10.13, 30.14], [-6.3, 10.88, 29.92], [-4.96, 12.95, 28.73], [-7.11, 8.98, 27.99], [-5.06, 12.91, 26.77], [-7.51, 10.47, 26.77], [-5.71, 11.07, 26.83], [-9.3, 9.87, 26.72], [-7.01, 9.01, 25.52], [-5.07, 12.9, 24.8], [-7.01, 9.0, 23.59], [4.18, 4.63, 23.55], [-8.62, 10.09, 23.56], [-6.37, 10.84, 23.59], [-5.08, 12.88, 22.33], [-6.92, 9.01, 21.67], [-5.05, 12.95, 20.27], [-7.45, 10.49, 20.51], [-5.69, 11.11, 20.2], [-9.25, 9.88, 20.56], [-7.05, 9.12, 19.12]], "relaxed_positions_A": [[-2.89, 7.72, 7.26], [-0.49, 6.84, 7.22], [-2.85, 5.32, 7.95], [-0.42, 9.28, 8.04], [-4.4, 6.82, 9.64], [-1.95, 7.77, 9.58], [-4.41, 9.26, 10.48], [-1.98, 5.33, 10.49], [-2.9, 7.77, 12.0], [-0.46, 6.85, 12.0], [-2.91, 5.34, 12.88], [-0.51, 9.28, 12.9], [-4.37, 6.88, 14.43], [-2.01, 7.82, 14.57], [-4.32, 9.24, 15.42], [-2.04, 5.34, 15.27], [-3.05, 7.36, 17.33], [-0.43, 6.59, 16.75], [-3.23, 5.03, 18.03], [-0.65, 8.9, 17.31], [-2.89, 12.59, 7.26], [-5.36, 6.84, 7.22], [-2.85, 10.19, 7.95], [-5.28, 9.28, 8.04], [-4.4, 11.69, 9.64], [-6.82, 7.77, 9.58], [-4.41, 14.13, 10.48], [-1.98, 10.2, 10.49], [-2.9, 12.64, 12.0], [-5.33, 6.85, 12.0], [-2.9, 10.2, 12.93], [-5.33, 9.27, 12.92], [-4.44, 11.68, 14.4], [-6.82, 7.78, 14.42], [-9.28, 9.28, 15.35], [-1.96, 10.27, 15.39], [-7.78, 7.79, 16.72], [-5.43, 6.8, 17.22], [-2.86, 10.29, 17.9], [-5.15, 9.42, 17.7], [1.98, 2.85, 7.26], [-5.36, 11.71, 7.22], [-7.72, 10.19, 7.95], [-5.28, 14.15, 8.04], [0.47, 1.95, 9.64], [-6.82, 12.64, 9.58], [0.46, 4.39, 10.48], [-6.85, 10.2, 10.49], [1.97, 2.9, 12.0], [-5.33, 11.71, 12.0], [-7.74, 10.19, 12.94], [-5.32, 14.14, 12.9], [0.46, 1.95, 14.43], [-6.83, 12.61, 14.42], [0.43, 4.37, 15.34], [-6.81, 10.21, 15.45], [1.99, 2.98, 16.75], [-5.27, 11.78, 16.95], [-7.88, 10.26, 17.88], [4.42, 4.4, 17.77], [1.98, 7.72, 7.26], [-0.49, 1.97, 7.22], [2.02, 5.32, 7.95], [-0.42, 4.41, 8.04], [0.47, 6.82, 9.64], [-1.95, 2.9, 9.58], [0.46, 9.26, 10.48], [2.89, 5.33, 10.49], [-2.9, 2.9, 12.0], [-0.46, 1.98, 12.0], [1.98, 5.32, 12.9], [-0.46, 4.4, 12.89], [0.45, 6.81, 14.38], [-1.98, 2.88, 14.38], [-4.38, 4.44, 15.22], [2.92, 5.33, 15.3], [1.95, 7.68, 16.72], [-0.45, 1.96, 16.92], [2.13, 5.42, 17.83], [-0.84, 4.33, 17.71], [-1.17, 1.21, 31.2], [1.83, 2.21, 29.93], [-1.58, 2.7, 30.02], [0.23, 3.3, 30.16], [2.47, 4.05, 29.94], [-1.06, 1.25, 28.74], [1.65, 2.15, 28.01], [-1.17, 1.21, 26.79], [1.26, 3.64, 26.79], [3.05, 4.24, 26.85], [-0.54, 3.04, 26.74], [1.75, 2.18, 25.54], [-1.17, 1.2, 24.82], [1.75, 2.18, 23.61], [-1.67, 2.67, 23.55], [0.13, 3.27, 23.57], [2.38, 4.02, 23.6], [-1.19, 1.22, 22.32], [1.79, 2.2, 21.68], [-1.12, 1.15, 20.24], [1.3, 3.59, 20.41], [3.08, 4.21, 20.42], [-0.47, 2.98, 20.28], [1.73, 2.02, 19.08], [-2.15, 4.14, 31.2], [0.86, 5.14, 29.93], [-2.55, 5.62, 30.02], [-0.74, 6.22, 30.16], [1.49, 6.97, 29.94], [-2.04, 4.17, 28.74], [0.68, 5.07, 28.01], [-2.14, 4.13, 26.79], [0.28, 6.56, 26.79], [2.08, 7.16, 26.85], [-1.51, 5.96, 26.74], [0.78, 5.1, 25.54], [-2.15, 4.13, 24.82], [0.77, 5.1, 23.57], [-2.63, 5.59, 23.55], [-0.84, 6.19, 23.54], [1.41, 6.94, 23.58], [-2.19, 4.12, 22.3], [0.82, 5.09, 21.6], [-2.04, 4.11, 20.19], [0.33, 6.57, 20.37], [2.14, 7.15, 20.19], [-1.47, 5.98, 20.31], [0.84, 5.07, 19.06], [-3.12, 7.06, 31.2], [-0.12, 8.06, 29.93], [-3.53, 8.54, 30.02], [-1.72, 9.15, 30.16], [-4.35, 5.02, 29.94], [-3.01, 7.09, 28.74], [-0.29, 7.99, 28.01], [-3.12, 7.05, 26.79], [-0.69, 9.48, 26.79], [-3.76, 5.21, 26.85], [-2.49, 8.88, 26.74], [-0.19, 8.02, 25.54], [-3.12, 7.05, 24.82], [-0.2, 8.03, 23.57], [-3.6, 8.51, 23.54], [-1.81, 9.11, 23.54], [-4.43, 4.99, 23.57], [-3.16, 7.02, 22.28], [-0.11, 8.07, 21.6], [-3.07, 7.08, 20.17], [-0.68, 9.51, 20.37], [-3.72, 5.2, 19.88], [-2.48, 8.91, 20.43], [-0.27, 8.01, 19.18], [-4.09, 9.98, 31.2], [-5.96, 6.11, 29.93], [-4.5, 11.47, 30.02], [-2.69, 12.07, 30.16], [-5.33, 7.94, 29.94], [-3.99, 10.01, 28.74], [-1.27, 10.91, 28.01], [-4.09, 9.97, 26.79], [-6.53, 7.53, 26.79], [-4.74, 8.13, 26.85], [-3.46, 11.81, 26.74], [-6.04, 6.08, 25.54], [-4.09, 9.97, 24.82], [-6.04, 6.08, 23.56], [-4.58, 11.43, 23.57], [-2.78, 12.03, 23.57], [-5.4, 7.91, 23.6], [-4.09, 9.98, 22.31], [-5.99, 6.12, 21.58], [-4.09, 9.98, 20.19], [-6.52, 7.56, 20.36], [-4.71, 8.13, 20.27], [-3.45, 11.85, 20.24], [-1.34, 10.99, 18.91], [-5.07, 12.9, 31.2], [-6.93, 9.03, 29.93], [4.26, 4.65, 30.02], [-8.53, 10.12, 30.16], [-6.3, 10.86, 29.94], [-4.96, 12.93, 28.74], [-7.11, 8.97, 28.01], [-5.06, 12.89, 26.79], [-7.51, 10.46, 26.79], [-5.71, 11.06, 26.85], [-9.3, 9.86, 26.74], [-7.01, 9.0, 25.54], [-5.07, 12.89, 24.82], [-7.0, 8.99, 23.6], [4.18, 4.61, 23.56], [-8.62, 10.08, 23.58], [-6.37, 10.83, 23.61], [-5.08, 12.86, 22.34], [-6.9, 8.99, 21.67], [-5.04, 12.93, 20.27], [-7.44, 10.47, 20.51], [-5.68, 11.1, 20.23], [-9.24, 9.86, 20.57], [-7.04, 9.12, 19.11]], "largest_force_eV_per_A": 0.076}, "run_times": ["structure search with the learned potential PET-MAD and D3 (200 atoms): 362 s on 16 vCPUs (Intel Xeon).", "r²SCAN+rVV10 relaxation of a slab in our DFT code, 3 runs (80 to 200 atoms): 64 to 745 s each on 16 vCPUs (AMD EPYC, Intel Xeon).", "r²SCAN+rVV10 single point of a slab in our DFT code, 3 runs (80 to 200 atoms): 102 to 303 s each on 16 vCPUs (AMD EPYC, Intel Xeon)."]}